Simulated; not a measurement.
{"material": "amorphous C₆₅Si₃₅ at 2.189 g/cm³", "family": "covalent amorphous films", "design": {"base": "C", "second": "Si", "second_percent": 35, "third": null, "third_percent": 0, "fourth": null, "fourth_percent": 0, "packing": 80}, "nominal_atomic_percent": {"C": 65.0, "Si": 35.0}, "method": "One cell of this glass, which learned potentials quenched from the melt and DFT then relaxed. One cell's values scatter about the glass's. Springs hindered gas molecules from forming while it was hot, and where there is Si they also hinder any O from bonding to C or H. The density is an input. So fast a quench leaves far more dangling bonds than a real film has, and the composition may really crystallise or unmix. VASP then calculated the cells in r²SCAN+rVV10 at one k-point, without spin. A cell counts as relaxed if no force is over 0.15 eV/Å. A learned potential proposes how the ions follow a strain or a field, and directions in which it slides are pinned. That can leave one cell's modulus a fifth too high. The moduli are Voigt's averages, an upper bound. Neighbours are counted within 0.4 Å of the sum of their covalent radii but not across four-membered rings, and their means are over the atoms other than hydrogen. The mean bond length averages each kind of bond's median, and leaves out bonds to hydrogen. The formation energy is from the elements' crystals and molecules, whose runs had their own cutoff and k-meshes, with no correction. The electrons' responses are plain r²SCAN's. The spectrum is of independent electrons on a finer mesh, with the empty bands raised by HSE06's shift. The index is at 633 nm, from ε∞ in a finite field, with that spectrum's dispersion. A defect's absorption can pull a cell's index below √ε∞.", "check_against_measurements": {"summary": "Against measurements on deposited films, at their measured densities, this method's mean error, and its root-mean-square error in a change, were: Young's modulus 15% high and 31% (9 cases, and 4 with no value); index 31% high and 76% (10 cases, and 7 with no value); dielectric constant κ 4% low and 23% (13 cases, and 1 with no value). Over amorphous materials of all sorts, they were 1% high and 2% for 50 bond lengths, and 1% high and 13% for 53 coordination numbers. The index did no better than predicting no change. No formation energy or thermal conductivity was compared.", "properties": {"Young's modulus": {"bar": "missed, with an error in a change of 31%, against a bar of 22% and 143% for predicting no change", "least_change_taken_as_resolved": "37%"}, "dielectric constant κ": {"bar": "missed, with an error in a change of 23%, against a bar of 15% and 40% for predicting no change", "least_change_taken_as_resolved": "27%"}, "mean bond length": {"bar": "missed, with an error in a change of 2.7% among films, against a bar of 2% and 22% for predicting no change", "least_change_taken_as_resolved": "4%"}, "mean coordination number": {"bar": "missed, with an error in a change of 13% (15% among films), against a bar of 10% and 69% for predicting no change", "least_change_taken_as_resolved": "17%"}}, "failed": {"refractive index": "an error in a change of 76%, against a bar of 3.5% and 18% for predicting no change"}}, "atoms_in_the_cell": {"C": 65, "Si": 35}, "density_g_per_cm3": 2.189, "youngs_modulus_gpa": 164.948, "mean_coordination": 3.4, "mean_bond_length_angstrom": 1.798, "formation_energy_ev_per_atom": 0.504, "pressure_gpa": -2.513, "bulk_modulus_gpa": 112.632, "shear_modulus_gpa": 65.668, "hse06_gap_between_levels_at_gamma_ev": 0.419, "failures": ["It gave no response to a field. Its gap in r²SCAN is under 0.25 eV, which is too narrow for a finite field."], "structure_from_the_learned_potential": {"cubic_cell_side_angstrom": 11.019, "positions_angstrom": {"C": [[9.675, 8.686, 0.344], [2.358, 9.309, 8.38], [1.237, 4.857, 0.285], [4.996, 6.754, 8.092], [2.89, 10.117, 9.554], [4.174, 4.706, 6.943], [1.427, 6.944, 1.552], [6.554, 0.641, 2.876], [0.802, 6.196, 0.554], [2.276, 6.272, 2.503], [4.426, 10.714, 1.22], [10.956, 9.408, 0.401], [5.078, 0.814, 0.525], [8.178, 1.975, 4.039], [7.9, 0.245, 0.075], [6.855, 1.391, 3.983], [3.482, 6.154, 4.64], [9.073, 7.564, 7.534], [3.478, 4.741, 4.631], [2.552, 2.915, 1.003], [2.918, 2.696, 3.364], [1.647, 2.058, 8.029], [2.742, 2.086, 2.124], [4.551, 1.468, 10.357], [0.205, 9.108, 6.884], [0.696, 0.83, 4.572], [10.679, 6.456, 10.709], [4.004, 8.384, 5.589], [2.1, 4.227, 1.202], [5.897, 6.204, 0.14], [0.196, 3.929, 6.869], [0.405, 4.278, 10.29], [4.344, 6.135, 6.923], [5.241, 10.991, 6.067], [0.243, 2.853, 9.976], [2.47, 4.873, 2.392], [1.988, 9.821, 2.796], [8.266, 6.205, 3.42], [7.219, 4.548, 1.77], [3.01, 4.107, 3.446], [0.93, 3.02, 7.431], [9.244, 5.14, 9.098], [6.69, 8.78, 1.662], [9.968, 2.387, 10.018], [1.992, 1.186, 5.152], [9.666, 7.449, 10.713], [10.553, 1.571, 4.61], [1.456, 1.961, 9.549], [1.196, 9.263, 7.724], [3.944, 2.498, 5.707], [3.872, 3.996, 5.781], [4.249, 10.94, 7.156], [10.459, 5.266, 9.954], [9.253, 6.606, 6.588], [8.581, 3.687, 6.259], [5.216, 8.118, 8.16], [7.062, 3.313, 1.016], [7.926, 4.86, 3.049], [9.298, 1.173, 3.95], [2.876, 6.905, 3.594], [6.97, 3.342, 10.602], [10.999, 10.615, 10.77], [2.967, 2.01, 4.637], [6.685, 5.798, 1.219], [4.007, 6.879, 5.753]], "Si": [[3.565, 9.236, 0.136], [6.654, 8.525, 9.239], [2.684, 0.246, 1.719], [5.817, 1.618, 5.628], [8.495, 3.476, 9.576], [4.303, 3.868, 8.627], [8.667, 0.318, 7.946], [8.547, 6.984, 9.252], [6.944, 10.845, 9.438], [5.461, 5.567, 9.523], [5.604, 10.089, 2.642], [0.402, 8.388, 5.15], [9.149, 10.457, 3.207], [6.816, 1.392, 1.193], [5.951, 2.384, 9.379], [3.889, 9.117, 7.291], [5.518, 9.524, 4.979], [1.657, 0.282, 10.469], [2.606, 8.607, 4.201], [0.403, 10.222, 3.708], [8.286, 9.725, 1.104], [7.628, 2.39, 7.262], [4.527, 0.059, 9.065], [7.264, 7.153, 2.277], [9.33, 9.353, 6.948], [3.052, 2.604, 10.285], [9.533, 0.599, 10.151], [9.57, 4.906, 7.259], [10.316, 3.21, 5.427], [5.616, 8.068, 0.217], [9.192, 7.143, 4.777], [2.875, 1.265, 6.807], [8.096, 9.18, 4.908], [1.513, 8.75, 1.309], [8.378, 3.749, 4.408]]}}, "structure_relaxed_by_dft": {"cubic_cell_side_angstrom": 11.019, "positions_angstrom": {"C": [[9.647, 8.671, 0.332], [2.308, 9.274, 8.445], [1.261, 4.846, 0.248], [4.965, 6.759, 8.083], [2.888, 10.108, 9.587], [4.21, 4.692, 6.932], [1.467, 6.938, 1.517], [6.527, 0.608, 2.898], [0.851, 6.2, 0.508], [2.316, 6.265, 2.475], [4.389, 10.646, 1.24], [10.936, 9.403, 0.406], [5.036, 0.773, 0.568], [8.16, 1.99, 4.041], [7.838, 0.236, 0.044], [6.842, 1.392, 3.98], [3.51, 6.142, 4.631], [9.066, 7.606, 7.544], [3.506, 4.723, 4.624], [2.522, 2.879, 1.015], [2.924, 2.677, 3.369], [1.706, 2.163, 8.033], [2.722, 2.056, 2.145], [4.536, 1.446, 10.405], [0.212, 9.19, 6.849], [0.679, 0.829, 4.609], [10.72, 6.476, 10.662], [3.977, 8.387, 5.605], [2.102, 4.203, 1.191], [5.946, 6.23, 0.105], [0.227, 3.997, 6.816], [0.416, 4.271, 10.271], [4.329, 6.132, 6.919], [5.274, 10.967, 6.135], [0.232, 2.852, 9.966], [2.491, 4.857, 2.377], [1.958, 9.827, 2.807], [8.286, 6.2, 3.407], [7.265, 4.538, 1.742], [3.03, 4.091, 3.438], [1.003, 3.136, 7.437], [9.263, 5.144, 9.082], [6.671, 8.773, 1.692], [9.941, 2.387, 9.991], [1.972, 1.221, 5.19], [9.664, 7.444, 10.69], [10.534, 1.563, 4.647], [1.457, 1.972, 9.553], [1.194, 9.256, 7.73], [3.987, 2.48, 5.692], [3.915, 3.979, 5.771], [4.212, 10.958, 7.198], [10.475, 5.286, 9.935], [9.226, 6.641, 6.568], [8.59, 3.717, 6.27], [5.15, 8.125, 8.201], [7.017, 3.274, 1.037], [7.953, 4.847, 3.021], [9.269, 1.159, 3.98], [2.905, 6.896, 3.573], [7.01, 3.259, 10.64], [10.969, 10.613, 10.774], [2.969, 1.993, 4.642], [6.741, 5.789, 1.175], [4.006, 6.87, 5.748]], "Si": [[3.56, 9.221, 0.148], [6.636, 8.538, 9.241], [2.661, 0.235, 1.733], [5.82, 1.601, 5.658], [8.474, 3.503, 9.541], [4.356, 3.871, 8.626], [8.69, 0.341, 7.918], [8.534, 6.967, 9.227], [6.939, 10.867, 9.382], [5.544, 5.583, 9.45], [5.554, 10.052, 2.675], [0.399, 8.396, 5.143], [9.142, 10.45, 3.203], [6.774, 1.358, 1.206], [5.944, 2.332, 9.427], [3.825, 9.133, 7.306], [5.509, 9.511, 5.047], [1.64, 0.281, 10.486], [2.59, 8.582, 4.211], [0.372, 10.229, 3.727], [8.254, 9.735, 1.09], [7.642, 2.429, 7.26], [4.508, 0.065, 9.078], [7.283, 7.15, 2.277], [9.338, 9.368, 6.935], [3.067, 2.599, 10.299], [9.506, 0.588, 10.113], [9.607, 4.967, 7.229], [10.318, 3.208, 5.447], [5.635, 8.095, 0.225], [9.178, 7.147, 4.762], [2.906, 1.33, 6.823], [8.091, 9.182, 4.897], [1.514, 8.758, 1.301], [8.419, 3.764, 4.412]]}}, "run_times": ["melt and quenches on learned NEPs in LAMMPS, and an anneal on PET-MAD-S 1.6, 6 runs (100 atoms): 4,843 to 5,359 s each on 4 vCPUs (AMD EPYC).", "r²SCAN+rVV10 relaxation in VASP, 5 runs (100 atoms): 256 to 1,002 s each on 16 vCPUs (AMD EPYC, Intel Xeon).", "a step, with no result, 3 runs: 39 to 89 s each on 16 vCPUs (AMD EPYC, Intel Xeon).", "r²SCAN+rVV10 elastic constants in VASP, 5 runs (100 atoms): 519 to 1,454 s each on 16 vCPUs (AMD EPYC, Intel Xeon).", "HSE06 levels in VASP, 3 runs (100 atoms): 67 to 520 s each on 16 vCPUs (AMD EPYC, Intel Xeon).", "r²SCAN optical spectrum in VASP, 3 runs (100 atoms): 473 to 484 s each on 16 vCPUs (AMD EPYC, Intel Xeon)."]}